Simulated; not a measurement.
{"formula": "La2(C4O4)(SO4)2·4H2O", "space_group": "P2_1/c", "property": "relaxed structure and formation energy", "method": {"name": "r²SCAN+rVV10", "program": "dft", "known_error": "On molecular and organic crystals with hydrogen in our tests, none with a Hubbard U, it put 14 formation energies 0.1 eV per atom below their measured enthalpies, and made volumes 5% too small, on average. Its competing phases and elements may have used any of our builds. Put on one zero, their energies agreed within 0.13 meV per atom in nine of ten, but about one magnetic run in fifty ended in another state."}, "notes": ["The hull is built from a list of measured and predicted phases of these elements, in the same method. Most of those were relaxed by a learned potential and then loosely by DFT, which in a few left the potential's cell as it was.", "The formation energy leaves out zero-point energy, which matters with so much hydrogen.", "A label such as H1 counts that element's sites, in the structure's order.", "Our list of phases has no other structure of this formula, so none was compared.", "The gap in r²SCAN+rVV10 is typically 20 to 30% too narrow, by our tests."], "values": {"formation_energy_eV_per_atom": -1.587, "energy_above_hull_meV_per_atom": 90, "cohesive_energy_eV_per_atom": 5.02, "band_gap_eV": 3.24, "gap_is_direct": true, "least_direct_gap_eV": 3.24, "density_g_per_cm3": 3.22, "volume_Å3_per_atom": 10.55, "magnetic_order": "none", "dimensions_of_bonding": 3, "is_polar": false, "nearest_neighbours_Å": {"H–O": 0.97, "C–O": 1.25, "S–O": 1.46, "La–O": 2.43}, "neighbours": {"La": "9 O at 2.43 to 2.65 Å", "H1 and H3": "1 O at 0.97 to 0.98 Å, facing 1 O at 1.76 to 1.89 Å (O–H···O 154 to 179°)", "H2": "1 O at 0.97 Å, facing 1 O at 2.00 Å (O–H···O 154°)", "H4": "1 O at 0.97 Å, facing 1 O at 2.35 Å (O–H···O 150°)", "C1 and C2": "1 O at 1.25 Å and 2 C at 1.46 Å", "S": "4 O at 1.46 to 1.50 Å", "O1 and O6": "2 H at 0.97 to 0.98 Å (105 to 106° apart) and 1 La at 2.53 to 2.64 Å", "O2": "1 S at 1.50 Å and 2 La at 2.52 and 2.65 Å", "O3, O5 and O8": "1 S at 1.46 to 1.48 Å and 1 La at 2.43 to 2.55 Å", "O4 and O7": "1 C at 1.25 Å and 1 La at 2.52 to 2.55 Å"}, "lowest_mixture_of_other_formulas": [{"formula": "(H3O)La(SO4)2·3H2O", "space_group": "P2_1/c", "share_of_atoms": 0.667, "formation_energy_eV_per_atom": -1.581, "structure_is_from": "the Materials Project"}, {"formula": "La2(CO3)3", "space_group": "I2_13", "share_of_atoms": 0.243, "formation_energy_eV_per_atom": -2.474, "structure_is_from": "our own calculations"}, {"formula": "C", "share_of_atoms": 0.068}, {"formula": "CO2", "space_group": "Pa-3", "share_of_atoms": 0.016, "formation_energy_eV_per_atom": -1.384, "structure_is_from": "the Materials Project"}, {"formula": "S", "share_of_atoms": 0.007}], "energy_above_that_mixture_meV_per_atom": 90}, "measured": ["Measured at an unlisted temperature: a = 6.596 Å, b = 10.960 Å, c = 11.071 Å and β = 119.85° (Akkari et al., Solid State Sciences 8, 704, 2006; COD 1528295). The relaxed volume is 2.8% smaller. In the measured cell, the relaxed fractional coordinates put every atom within 0.19 Å of its measured place.", "Measured: volume 10.85 Å³/atom (diffraction)."], "structure": {"cell": {"a": 6.496, "b": 10.899, "c": 10.789, "beta": 117.92}, "sites": [["La", "4e", 0.0602, 0.1583, 0.3921], ["H", "4e", 0.0555, 0.5214, 0.6607], ["H", "4e", 0.1363, 0.1037, 0.1285], ["H", "4e", 0.3036, 0.1006, 0.7011], ["H", "4e", 0.4586, 0.2091, 0.7031], ["C", "4e", 0.3623, 0.0566, 0.9834], ["C", "4e", 0.4184, 0.5238, 0.3948], ["S", "4e", 0.2729, 0.6762, 0.9625], ["O", "4e", 0.1252, 0.0572, 0.2021], ["O", "4e", 0.1433, 0.5634, 0.9668], ["O", "4e", 0.1953, 0.7107, 0.8152], ["O", "4e", 0.1911, 0.1231, 0.9618], ["O", "4e", 0.2137, 0.7283, 0.5382], ["O", "4e", 0.2971, 0.1844, 0.6667], ["O", "4e", 0.3204, 0.5492, 0.267], ["O", "4e", 0.4766, 0.1523, 0.467]], "relaxed_in": "r²SCAN+rVV10", "before_relaxation": {"source": "a measured one from the Crystallography Open Database", "space_group": "P2_1/c", "cell": {"a": 6.596, "b": 10.96, "c": 11.071, "beta": 119.85}, "sites": [["La", "4e", 0.0651, 0.1578, 0.3934], ["H", "4e", 0.073, 0.519, 0.675], ["H", "4e", 0.125, 0.102, 0.132], ["H", "4e", 0.295, 0.101, 0.692], ["H", "4e", 0.476, 0.195, 0.706], ["C", "4e", 0.3635, 0.0577, 0.9808], ["C", "4e", 0.4162, 0.5252, 0.3967], ["S", "4e", 0.2654, 0.6767, 0.9655], ["O", "4e", 0.1305, 0.0591, 0.2071], ["O", "4e", 0.1456, 0.5625, 0.97], ["O", "4e", 0.1788, 0.712, 0.8202], ["O", "4e", 0.1946, 0.1257, 0.9571], ["O", "4e", 0.206, 0.7309, 0.5399], ["O", "4e", 0.3138, 0.1792, 0.6618], ["O", "4e", 0.3166, 0.5531, 0.2699], ["O", "4e", 0.4829, 0.1579, 0.4639]]}}, "notes_on_the_results": {"notes": ["DFT reaches this structure both by itself and after a learned potential has taken the relaxation's first steps. No distortion of lower symmetry was looked for, except any that an order of spins or orbitals brings, so the crystal may be unstable against one.", "Through its 9 O, La shares edges with 1 La and 1 S, and corners with 3 S. Through its 4 O, S shares an edge with 1 La, and corners with 3 La. That count leaves out C.", "The formation energy is relative to double hcp La, H₂ molecules, graphite, orthorhombic S₈ and O₂ molecules.", "The relaxed crystal is itself among the listed phases, one from the Materials Project, and the Materials Project or the COD lists a sample in its space group.", "No moments survive from a start with parallel spins.", "The band gap is direct, at Γ."]}, "run_times": {"relaxation_and_ground_state": ["The learned potential PET-MAD, first guess at the structure, which DFT may not use (64 atoms): 31 s on 4 vCPUs (AMD EPYC).", "r²SCAN+rVV10 single point, 3 runs (64 atoms): from 14 s (20 k-points, spin-polarised) to 18 s (60 k-points) on 16 vCPUs (AMD EPYC), summing to 48 s.", "r²SCAN+rVV10 relaxation, 2 runs (64 atoms): 14 s (12 k-points, 7 steps) and 42 s (20 k-points, 10 steps) on 16 vCPUs (AMD EPYC).", "r²SCAN+rVV10 single point with band energies, 2 runs (64 atoms, 20 k-points): 18 s (bands at 20 k-points) and 25 s (bands at 57 k-points) on 16 vCPUs (AMD EPYC).", "Together these used 41 vCPU-minutes."]}}